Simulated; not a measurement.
{"subject": "A step of wet etching: the Si–O bond of Si(OH)₃–OSi(OH)₃, attacked in water by water, with 6 further water molecules", "context": "The cluster is a free molecule that stands for one site of SiO₂, with no lattice to hold it. The etchant is met in rinses and every aqueous bath. Clusters and etchants are crossed systematically, so this needn't be a workable etch, and one step's rate isn't a film's etch rate.", "cluster_smiles": "O[Si](O)(O)[O:2][Si:1](O)(O)O", "etchant_smiles": "[OH2:3]", "numbered_atoms": "1 is the centre, 2 leaves it, and 3 or an atom like it attacks. Protons on N, O, S and halogens are free to move, so the names are of the starting forms.", "total_charge": 0, "method": {"search": "A learned potential (OrbMol-v2), with a correction for the solvent that we fitted to DFT, searched at random for the complexes, intermediates and saddles, with protons passing directly or by way of the other molecules. It kept only paths on which the named etchant breaks the named bond, though a water may bind the centre too, and which leave the cluster's other bonds whole. So an attack by another of the molecules, on another bond or on a capping group may be faster. Most of that search ran on a quicker network that we taught to copy the potential, which then refined the lowest. All structures are closed shells, so no path by way of radicals, or of the solid's own electrons and holes, was searched.", "structures_and_vibrations": "B3LYP-D4 in PySCF, in a C-PCM continuum of water with SMD's radii (but at least 2 Å for metals), then converged the lowest candidates, followed each saddle downhill to both its ends by relaxations in short steps, and gave the vibrations, by differences of its forces. Its basis is def2-SVP on H to F, and def2-TZVP on heavier atoms without the main groups' f functions, with diffuse functions on N, chalcogens and halogens. Every structure, vibration and energy here is from DFT or beyond. ", "energies": "Final energies are single points by PySCF, in the def2-TZVPD basis with density fitting, in SMD's continuum of water at 25 °C, with SMD18's radii for Br and I and at least 2 Å for each metal. Elements past Kr have def2's scalar-relativistic core potentials, and there is no other relativity, no spin–orbit coupling and no counterpoise correction. The second continuum is C-PCM, with 1.2 times the van der Waals radii (1.32 Å for H, and at least 2.4 Å for metals) and no surface tensions. The values in a vacuum are on the same structures. There most ions with two or more negative charges don't bind their last electrons, which only the basis holds in. CCSD(T) is a composite estimate of its basis limit in a vacuum, with ωB97M-V's solvation energy added: Hartree–Fock in quadruple zeta, MP2's correlation extrapolated from triple and quadruple zeta (both by PySCF), and Psi4's DLPNO-CCSD(T) less its local MP2 in triple zeta, with its normal cut-offs, but for a tight one on pairs and looser ones on triples. The bases are jun-cc-pV(n+d)Z for H, B to F and Al to Cl, cc-pwCVnZ for the d block, and aug-cc-pwCVnZ less its highest diffuse shell for the heavier p block, with core potentials from Cu on. The d block's outer cores and the heavier p block's d shells are correlated, and other cores are frozen. On 14 small reactions of ours, the local approximation was 0.014 eV (0.6% of their mean size) from canonical CCSD(T) on average, and at most 0.04 eV (3%), and bound every complex a little too weakly.", "charges_and_bond_orders": "Charges, Wiberg's bond orders (both in intrinsic atomic orbitals) and frontier levels are ωB97M-V's in SMD. Atoms are numbered by their lines in that point's own structure, and angles are in degrees.", "free_energies": "A free energy adds to each method's energy the zero-point and thermal terms of a rigid rotor and harmonic oscillator, with Grimme's free-rotor entropy for soft modes, at 1 mol/L. Each state is the lowest arrangement that was found for it, with no symmetry number or entropy of conformers, so values are for one bond. Changes of conformer and of hydrogen bonds, the moves of protons away from an intermediate's centre or within the reactants' and products' complexes, and a metal's uptake of water are all taken to be fast.", "barriers_and_rates": "The barrier is the largest rise in free energy along the path, from the separate reactants, their complex, or any intermediate that is reached before that rise's top. B3LYP-D4, with estimated thermal terms, judges which minima off the path are so reached. But where such a minimum seemed deep enough to raise the barrier, and its way in lay within about 30 kJ/mol of that top, ωB97M-V at 25 °C settles it for all methods. Every method's barrier is along the path that is lowest by ωB97M-V, which needn't be its own lowest. Rates are Eyring's, with no tunnelling or recrossing. The continuum is that of pure water at 25 °C at every temperature, which is a rough stand-in for a hot or concentrated bath, and its own entropy is counted in the energy. Bringing molecules together costs a gas's entropy here, so a barrier from the separate reactants probably grows too fast with temperature, by roughly 15 kJ/mol in 100 K, and these rates give no reliable activation energy."}, "known_errors": "These calculations missed their check against measurements, in every method. On 31 measured rates of molecules in water, ωB97M-V's barriers are 13 kJ/mol (17%) off on average, which is over a hundredfold in rate. It orders 49 of 53 clearly different pairs of molecules' rates rightly, but its differences are about as far off as the measured ones are large. Against 19 etch rates of Si, Ge and their compounds, each taken as one site's barrier, it's 27 kJ/mol (30%) off, and orders only 16 of 21 clear pairs rightly, so it doesn't predict selectivities. Its 22 activation energies are 30 kJ/mol (51%) too low on average. No molecule tested an oxidation, fluoride's attack on Si, or any bond of Si or Ge but Si–O, and nothing tested HfO₂, ZrO₂, a low-k film or any III–V compound but AlN. For Si–O bonds, ωB97M-V's barriers are 13 kJ/mol (19%) too high on average for four methylsiloxanes with H₃O⁺ and OH⁻, but 30 (30%) too low against six etch rates of silica. In our own tests, three new searches in place of the one, with an earlier and less thorough way of following them up, moved 102 barriers by 4 kJ/mol (6%) on average, 13 of them by over 10, and by at most 26. Converging and vibrating the structures again in a triple-zeta basis on every atom moved 21 smaller cases' barriers by 1.2 kJ/mol (1.4%) on average, and by at most 4. The forces leave out the grid's response. Adding it, on a finer grid, moved 34 structures' free energies by 0.3 kJ/mol on average (0.4% of a typical barrier), and by at most 3.", "separate_reactants": {"about": "The zero of every level is the cluster alone at 1 mol/L, and the etchant together with its waters at 7.9 mol/L, which is pure water's 55.3 shared among such clusters, each in the continuum.", "cluster": {"centre": "Si6", "centre's_charge": 1.98, "centre's_neighbours": [{"atoms": "Si6–O5", "group": "O(Si), which leaves", "length_ang": 1.624, "bond_order": 0.7, "charge": -1.03, "hydrogen_bonds_accepted": 0}, {"atoms": "Si6–O7", "group": "OH", "length_ang": 1.631, "bond_order": 0.75, "charge": -0.92, "hydrogen_bonds_accepted": 0, "angle_from_the_leaving_atom": 113}, {"atoms": "Si6–O8", "group": "OH", "length_ang": 1.633, "bond_order": 0.75, "charge": -0.92, "hydrogen_bonds_accepted": 0, "angle_from_the_leaving_atom": 106}, {"atoms": "Si6–O9", "group": "OH", "length_ang": 1.634, "bond_order": 0.76, "charge": -0.92, "hydrogen_bonds_accepted": 0, "angle_from_the_leaving_atom": 110}], "highest_filled_eV": -11.518, "lowest_empty_eV": 0.468}, "etchant_with_its_waters": {"molecules": "7 H₂O", "highest_filled_eV": -11.264}}, "mechanism": "associative: the centre takes a new group, and the bond breaks afterwards", "lowest_path_found": [{"point": "the reactants' complex", "molecules": "Si₂H₆O₇ + 7 H₂O", "free_energy_at_25_C_kJ_per_mol": {"ωB97M-V": -10.3, "PBE0-D3(BJ)": -20.7, "r²SCAN-D4": -21.0, "LC-ωPBE-D3(BJ)": -10.5, "ωB97M-V in C-PCM": -14.2}, "energy_without_thermal_terms_by_ωB97M-V_kJ_per_mol": -79.1, "centre": "Si6", "centre's_charge": 1.94, "centre's_neighbours": [{"atoms": "Si6–O5", "group": "O(Si), which leaves", "length_ang": 1.626, "bond_order": 0.7, "charge": -1.03, "hydrogen_bonds_accepted": 0}, {"atoms": "Si6–O7", "group": "OH", "length_ang": 1.622, "bond_order": 0.79, "charge": -0.94, "hydrogen_bonds_accepted": 0, "angle_from_the_leaving_atom": 109}, {"atoms": "Si6–O8", "group": "OH", "length_ang": 1.634, "bond_order": 0.76, "charge": -0.94, "hydrogen_bonds_accepted": 0, "angle_from_the_leaving_atom": 110}, {"atoms": "Si6–O9", "group": "OH", "length_ang": 1.642, "bond_order": 0.72, "charge": -0.91, "hydrogen_bonds_accepted": 1, "angle_from_the_leaving_atom": 110}]}, {"point": "saddle 1", "what": "Between the two ends of its descents, Si6–O11 forms.", "unstable_mode_per_cm": "96i", "that_mode_mostly_changes": ["Si6–O11"], "free_energy_at_25_C_kJ_per_mol": {"ωB97M-V": 38.2, "PBE0-D3(BJ)": 38.5, "r²SCAN-D4": 32.6, "LC-ωPBE-D3(BJ)": 41.0, "ωB97M-V in C-PCM": 41.7}, "energy_without_thermal_terms_by_ωB97M-V_kJ_per_mol": -34.0, "note": "By ωB97M-V, with the thermal terms, it lies under a neighbouring minimum, and so is no barrier from that side.", "centre": "Si6", "centre's_charge": 1.89, "centre's_neighbours": [{"atoms": "Si6–O5", "group": "O(Si), which leaves", "length_ang": 1.637, "bond_order": 0.69, "charge": -1.02, "hydrogen_bonds_accepted": 0}, {"atoms": "Si6–O7", "group": "OH", "length_ang": 1.65, "bond_order": 0.73, "charge": -0.9, "hydrogen_bonds_accepted": 1, "angle_from_the_leaving_atom": 119}, {"atoms": "Si6–O8", "group": "OH", "length_ang": 1.658, "bond_order": 0.73, "charge": -0.91, "hydrogen_bonds_accepted": 0, "angle_from_the_leaving_atom": 116}, {"atoms": "Si6–O9", "group": "OH", "length_ang": 1.709, "bond_order": 0.62, "charge": -0.89, "hydrogen_bonds_accepted": 1, "angle_from_the_leaving_atom": 96}, {"atoms": "Si6–O11", "group": "OH₂", "length_ang": 2.187, "bond_order": 0.25, "charge": -0.73, "hydrogen_bonds_accepted": 0, "angle_from_the_leaving_atom": 85}]}, {"point": "intermediate 1", "what": "an adduct", "molecules": "Si₂H₈O₈ + 6 H₂O", "free_energy_at_25_C_kJ_per_mol": {"ωB97M-V": 40.1, "PBE0-D3(BJ)": 37.8, "r²SCAN-D4": 32.0, "LC-ωPBE-D3(BJ)": 41.0, "ωB97M-V in C-PCM": 41.5}, "energy_without_thermal_terms_by_ωB97M-V_kJ_per_mol": -37.9, "centre": "Si6", "centre's_charge": 1.88, "centre's_neighbours": [{"atoms": "Si6–O5", "group": "O(Si), which leaves", "length_ang": 1.661, "bond_order": 0.65, "charge": -1.02, "hydrogen_bonds_accepted": 1}, {"atoms": "Si6–O7", "group": "OH", "length_ang": 1.672, "bond_order": 0.7, "charge": -0.88, "hydrogen_bonds_accepted": 1, "angle_from_the_leaving_atom": 120}, {"atoms": "Si6–O8", "group": "OH", "length_ang": 1.661, "bond_order": 0.73, "charge": -0.91, "hydrogen_bonds_accepted": 0, "angle_from_the_leaving_atom": 116}, {"atoms": "Si6–O9", "group": "OH", "length_ang": 1.72, "bond_order": 0.61, "charge": -0.89, "hydrogen_bonds_accepted": 1, "angle_from_the_leaving_atom": 94}, {"atoms": "Si6–O11", "group": "OH₂", "length_ang": 1.999, "bond_order": 0.35, "charge": -0.72, "hydrogen_bonds_accepted": 0, "angle_from_the_leaving_atom": 88}]}, {"point": "saddle 2", "what": "Between the two ends of its descents, H29 moves from O13 to O14.", "unstable_mode_per_cm": "532i", "that_mode_mostly_changes": ["O13–H29", "O14–H29"], "free_energy_at_25_C_kJ_per_mol": {"ωB97M-V": 60.1, "PBE0-D3(BJ)": 52.9, "r²SCAN-D4": 44.7, "LC-ωPBE-D3(BJ)": 58.3, "ωB97M-V in C-PCM": 63.0}, "energy_without_thermal_terms_by_ωB97M-V_kJ_per_mol": -15.5, "note": "By ωB97M-V, with the thermal terms, it lies under a neighbouring minimum, and so is no barrier from that side.", "centre": "Si6", "centre's_charge": 1.87, "centre's_neighbours": [{"atoms": "Si6–O5", "group": "O(Si), which leaves", "length_ang": 1.695, "bond_order": 0.61, "charge": -1.01, "hydrogen_bonds_accepted": 1}, {"atoms": "Si6–O7", "group": "OH", "length_ang": 1.692, "bond_order": 0.67, "charge": -0.89, "hydrogen_bonds_accepted": 1, "angle_from_the_leaving_atom": 119}, {"atoms": "Si6–O8", "group": "OH", "length_ang": 1.674, "bond_order": 0.72, "charge": -0.92, "hydrogen_bonds_accepted": 0, "angle_from_the_leaving_atom": 117}, {"atoms": "Si6–O9", "group": "OH", "length_ang": 1.748, "bond_order": 0.59, "charge": -0.93, "hydrogen_bonds_accepted": 1, "angle_from_the_leaving_atom": 95}, {"atoms": "Si6–O13", "group": "OH", "length_ang": 1.843, "bond_order": 0.47, "charge": -0.8, "hydrogen_bonds_accepted": 1, "angle_from_the_leaving_atom": 86}], "other_changing_bonds": [{"atoms": "O13–H29", "length_ang": 1.255, "bond_order": 0.38}, {"atoms": "O14–H29", "length_ang": 1.169, "bond_order": 0.46}]}, {"point": "intermediate 2", "what": "an adduct", "molecules": "Si₂H₇O₈⁻ + H₃O⁺ + 5 H₂O", "free_energy_at_25_C_kJ_per_mol": {"ωB97M-V": 66.4, "PBE0-D3(BJ)": 59.6, "r²SCAN-D4": 50.8, "LC-ωPBE-D3(BJ)": 64.6, "ωB97M-V in C-PCM": 71.6}, "energy_without_thermal_terms_by_ωB97M-V_kJ_per_mol": -18.0, "centre": "Si6", "centre's_charge": 1.86, "centre's_neighbours": [{"atoms": "Si6–O5", "group": "O(Si), which leaves", "length_ang": 1.773, "bond_order": 0.51, "charge": -1.02, "hydrogen_bonds_accepted": 1}, {"atoms": "Si6–O7", "group": "OH", "length_ang": 1.695, "bond_order": 0.65, "charge": -0.88, "hydrogen_bonds_accepted": 1, "angle_from_the_leaving_atom": 88}, {"atoms": "Si6–O8", "group": "OH", "length_ang": 1.704, "bond_order": 0.65, "charge": -0.87, "hydrogen_bonds_accepted": 1, "angle_from_the_leaving_atom": 88}, {"atoms": "Si6–O9", "group": "OH", "length_ang": 1.762, "bond_order": 0.59, "charge": -0.96, "hydrogen_bonds_accepted": 0, "angle_from_the_leaving_atom": 176}, {"atoms": "Si6–O11", "group": "OH", "length_ang": 1.697, "bond_order": 0.67, "charge": -0.9, "hydrogen_bonds_accepted": 1, "angle_from_the_leaving_atom": 89}]}, {"point": "saddle 3", "what": "Between the two ends of its descents, H25 moves from O13 to O5.", "unstable_mode_per_cm": "517i", "that_mode_mostly_changes": ["O13–H25", "O5–H25"], "free_energy_at_25_C_kJ_per_mol": {"ωB97M-V": 62.3, "PBE0-D3(BJ)": 56.9, "r²SCAN-D4": 48.3, "LC-ωPBE-D3(BJ)": 61.0, "ωB97M-V in C-PCM": 61.2}, "energy_without_thermal_terms_by_ωB97M-V_kJ_per_mol": -11.2, "note": "By ωB97M-V, with the thermal terms, it lies under a neighbouring minimum, and so is no barrier from that side.", "centre": "Si6", "centre's_charge": 1.88, "centre's_neighbours": [{"atoms": "Si6–O5", "group": "OH(Si), which leaves", "length_ang": 1.881, "bond_order": 0.4, "charge": -0.91, "hydrogen_bonds_accepted": 0}, {"atoms": "Si6–O7", "group": "OH", "length_ang": 1.685, "bond_order": 0.67, "charge": -0.88, "hydrogen_bonds_accepted": 1, "angle_from_the_leaving_atom": 85}, {"atoms": "Si6–O8", "group": "OH", "length_ang": 1.684, "bond_order": 0.67, "charge": -0.88, "hydrogen_bonds_accepted": 1, "angle_from_the_leaving_atom": 85}, {"atoms": "Si6–O9", "group": "OH", "length_ang": 1.731, "bond_order": 0.63, "charge": -0.95, "hydrogen_bonds_accepted": 0, "angle_from_the_leaving_atom": 177}, {"atoms": "Si6–O11", "group": "OH", "length_ang": 1.68, "bond_order": 0.68, "charge": -0.9, "hydrogen_bonds_accepted": 1, "angle_from_the_leaving_atom": 86}], "other_changing_bonds": [{"atoms": "O5–H25", "length_ang": 1.173, "bond_order": 0.44}, {"atoms": "O13–H25", "length_ang": 1.248, "bond_order": 0.38}]}, {"point": "intermediate 3", "what": "an adduct", "molecules": "Si₂H₈O₈ + 6 H₂O", "free_energy_at_25_C_kJ_per_mol": {"ωB97M-V": 60.0, "PBE0-D3(BJ)": 58.0, "r²SCAN-D4": 51.0, "LC-ωPBE-D3(BJ)": 61.0, "ωB97M-V in C-PCM": 57.6}, "energy_without_thermal_terms_by_ωB97M-V_kJ_per_mol": -16.4, "centre": "Si6", "centre's_charge": 1.89, "centre's_neighbours": [{"atoms": "Si6–O5", "group": "OH(Si), which leaves", "length_ang": 1.952, "bond_order": 0.34, "charge": -0.86, "hydrogen_bonds_accepted": 0}, {"atoms": "Si6–O7", "group": "OH", "length_ang": 1.678, "bond_order": 0.68, "charge": -0.88, "hydrogen_bonds_accepted": 1, "angle_from_the_leaving_atom": 83}, {"atoms": "Si6–O8", "group": "OH", "length_ang": 1.677, "bond_order": 0.68, "charge": -0.88, "hydrogen_bonds_accepted": 1, "angle_from_the_leaving_atom": 84}, {"atoms": "Si6–O9", "group": "OH", "length_ang": 1.714, "bond_order": 0.65, "charge": -0.94, "hydrogen_bonds_accepted": 0, "angle_from_the_leaving_atom": 177}, {"atoms": "Si6–O11", "group": "OH", "length_ang": 1.672, "bond_order": 0.69, "charge": -0.89, "hydrogen_bonds_accepted": 1, "angle_from_the_leaving_atom": 84}]}, {"point": "saddle 4", "what": "Between the two ends of its descents, Si6–O5 breaks.", "unstable_mode_per_cm": "125i", "that_mode_mostly_changes": ["O5–Si6"], "free_energy_at_25_C_kJ_per_mol": {"ωB97M-V": 57.8, "PBE0-D3(BJ)": 59.5, "r²SCAN-D4": 52.9, "LC-ωPBE-D3(BJ)": 62.8, "ωB97M-V in C-PCM": 54.6}, "energy_without_thermal_terms_by_ωB97M-V_kJ_per_mol": -13.0, "note": "By ωB97M-V, with the thermal terms, it lies under a neighbouring minimum, and so is no barrier from that side.", "centre": "Si6", "centre's_charge": 1.92, "centre's_neighbours": [{"atoms": "Si6–O5", "group": "OH(Si), which leaves", "length_ang": 2.297, "bond_order": 0.19, "charge": -0.88, "hydrogen_bonds_accepted": 0}, {"atoms": "Si6–O7", "group": "OH", "length_ang": 1.658, "bond_order": 0.71, "charge": -0.88, "hydrogen_bonds_accepted": 1, "angle_from_the_leaving_atom": 78}, {"atoms": "Si6–O8", "group": "OH", "length_ang": 1.657, "bond_order": 0.7, "charge": -0.88, "hydrogen_bonds_accepted": 1, "angle_from_the_leaving_atom": 79}, {"atoms": "Si6–O9", "group": "OH", "length_ang": 1.675, "bond_order": 0.7, "charge": -0.93, "hydrogen_bonds_accepted": 0, "angle_from_the_leaving_atom": 176}, {"atoms": "Si6–O11", "group": "OH", "length_ang": 1.654, "bond_order": 0.72, "charge": -0.89, "hydrogen_bonds_accepted": 1, "angle_from_the_leaving_atom": 79}]}, {"point": "the products' complex", "molecules": "2 SiH₄O₄ + 6 H₂O", "free_energy_at_25_C_kJ_per_mol": {"ωB97M-V": 12.6, "PBE0-D3(BJ)": 2.0, "r²SCAN-D4": -0.5, "LC-ωPBE-D3(BJ)": 12.4, "ωB97M-V in C-PCM": 15.8}, "energy_without_thermal_terms_by_ωB97M-V_kJ_per_mol": -57.0, "centre": "Si6", "centre's_charge": 1.94, "centre's_neighbours": [{"atoms": "Si6–O5", "group": "OH(Si), which leaves", "length_ang": 3.88, "bond_order": 0, "charge": -0.9, "hydrogen_bonds_accepted": 1}, {"atoms": "Si6–O7", "group": "OH", "length_ang": 1.626, "bond_order": 0.76, "charge": -0.91, "hydrogen_bonds_accepted": 1}, {"atoms": "Si6–O8", "group": "OH", "length_ang": 1.627, "bond_order": 0.78, "charge": -0.94, "hydrogen_bonds_accepted": 0}, {"atoms": "Si6–O9", "group": "OH", "length_ang": 1.65, "bond_order": 0.7, "charge": -0.89, "hydrogen_bonds_accepted": 2}, {"atoms": "Si6–O11", "group": "OH", "length_ang": 1.639, "bond_order": 0.75, "charge": -0.92, "hydrogen_bonds_accepted": 0}]}], "barrier": {"at_25_C_kJ_per_mol": {"ωB97M-V": 76.7, "PBE0-D3(BJ)": 80.3, "r²SCAN-D4": 73.9, "LC-ωPBE-D3(BJ)": 75.0, "ωB97M-V in C-PCM": 85.8}, "range_over_the_methods_kJ_per_mol": 11.9, "that_range_as_percent_of_ωB97M-V's_barrier": 16, "by_ωB97M-V_it_runs": "from the reactants' complex to intermediate 2", "its_parts_by_ωB97M-V_kJ_per_mol": {"energy_in_a_vacuum": 46.2, "the_continuum": 14.9, "zero_point_energy": 7.0, "thermal_enthalpy": -6.3, "minus_T_times_entropy": 15.0}, "the_same_rise_by_the_structures'_B3LYP-D4_kJ_per_mol": 93.7}, "rates": [{"celsius": 25, "barrier_by_ωB97M-V_kJ_per_mol": 76.7, "log10_of_the_rate_per_second_in_pure_water": {"ωB97M-V": -0.6, "PBE0-D3(BJ)": -1.3, "r²SCAN-D4": -0.1, "LC-ωPBE-D3(BJ)": -0.3, "ωB97M-V in C-PCM": -2.2}}, {"celsius": 80, "barrier_by_ωB97M-V_kJ_per_mol": 79.7, "log10_of_the_rate_per_second_in_pure_water": {"ωB97M-V": 1.1, "PBE0-D3(BJ)": 0.7, "r²SCAN-D4": 1.9, "LC-ωPBE-D3(BJ)": 1.4, "ωB97M-V in C-PCM": -0.1}}, {"celsius": 160, "barrier_by_ωB97M-V_kJ_per_mol": 99.2, "log10_of_the_rate_per_second_in_pure_water": {"ωB97M-V": 1.0, "PBE0-D3(BJ)": 1.8, "r²SCAN-D4": 2.9, "LC-ωPBE-D3(BJ)": 1.2, "ωB97M-V in C-PCM": 0.4}}], "net_reaction": {"about": "That bond's reaction with the neutral reagent, between separate molecules in the continuum with no explicit water, each at 1 mol/L but for water, which is pure. Against eight measured equilibria, ωB97M-V's net reactions are 28 kJ/mol (109%) too favourable for the four in which HF replaces a borate's OH, and 6 (47%) off on average for the rest.", "smiles": "O + O[Si](O)(O)O[Si](O)(O)O >> O[Si](O)(O)O + O[Si](O)(O)O", "free_energy_at_25_C_kJ_per_mol": {"ωB97M-V": 0.0, "PBE0-D3(BJ)": 0.2, "r²SCAN-D4": -0.7, "LC-ωPBE-D3(BJ)": 1.8, "CCSD(T)": 1.7, "ωB97M-V in C-PCM": 1.0}, "energy_without_thermal_terms_by_ωB97M-V_kJ_per_mol": 18.4}, "other_saddles_or_held_points": {"about": "These are the structures' own B3LYP-D4 energies, with no thermal terms, above the reactants' complex. None is on the paths above.", "list": [{"between": ["the reactants' complex", "intermediate 2"], "is_a_saddle": true, "energy_kJ_per_mol": 96.1, "changing_bonds_ang": ["Si–O 1.86", "O–H 1.19", "O–H 1.22"]}, {"between": ["the products' complex", "intermediate 2"], "is_a_saddle": true, "energy_kJ_per_mol": 97.5, "changing_bonds_ang": ["O–Si 1.95", "O–H 1.19", "O–H 1.23"]}]}, "starts_in_the_search": 10343, "series": ["Si–OSi(OH)₃, with OH or F on the centre, in which what changes is the number of F groups on the centre", "Si(OH)–OSi(OH)₃, with OH or OSi(OH)₃ on the centre, in which what changes is the number of OSi(OH)₃ groups on the centre", "Si(OH)₃ bound to another Si through O, in which what changes is the group that leaves", "Si(OH)₃ bound to a glass's dopant through O, in which what changes is the group that leaves", "Si–OSi(OH)₃, with OH or CH₃ on the centre, in which what changes is the number of CH₃ groups on the centre", "M(OH)₃–OM(OH)₃, in which what changes is the element M", "M(OH)₃–OSi(OH)₃, in which what changes is the element M", "Si(OH)₃–OSi(OH)₃ with each etchant"], "structures_ang": {"the separate cluster": ["O -1.557 0.473 2.389", "Si -0.546 -0.387 1.442", "O -1.241 -1.705 0.764", "O 0.661 -0.760 2.476", "O -0.027 0.503 0.187", "Si 0.542 0.548 -1.333", "O -0.601 0.223 -2.450", "O 1.672 -0.627 -1.416", "O 1.112 2.045 -1.658", "H -2.380 0.815 2.008", "H -1.608 -2.391 1.341", "H 1.400 -1.299 2.157", "H -1.300 0.872 -2.620", "H 2.145 -0.771 -2.250", "H 1.728 2.463 -1.038"], "the reactants' complex": ["O 1.926 0.703 0.083", "Si 1.370 -0.560 0.972", "O 1.402 -0.244 2.568", "O 2.350 -1.833 0.694", "O -0.137 -0.933 0.484", "Si -1.739 -0.712 0.310", "O -2.321 -1.816 -0.726", "O -2.491 -0.869 1.752", "O -2.041 0.810 -0.229", "O 1.848 -2.456 -1.942", "O -1.352 2.731 1.585", "O 1.462 0.207 -2.556", "O 1.203 3.166 0.730", "O -1.043 1.350 -2.637", "O -0.636 -3.636 -1.706", "O -0.985 0.747 3.419", "H 1.654 1.634 0.335", "H 0.576 0.125 2.973", "H 2.311 -2.176 -0.232", "H -1.696 -2.511 -1.076", "H -2.086 -0.352 2.488", "H -1.687 1.040 -1.136", "H 1.746 -1.547 -2.320", "H 2.492 -2.908 -2.507", "H -1.698 2.126 0.882", "H -1.996 3.450 1.668", "H 1.718 0.500 -1.646", "H 2.106 0.614 -3.156", "H 1.732 3.496 1.473", "H 0.279 3.099 1.078", "H -1.565 0.918 -3.331", "H -0.150 0.928 -2.685", "H -0.524 -4.379 -1.093", "H 0.266 -3.243 -1.799", "H -1.155 0.937 4.354", "H -1.138 1.592 2.927"], "saddle 1": ["O 0.759 -1.697 1.147", "Si 1.687 -0.336 1.060", "O 3.248 -0.665 0.732", "O 1.687 0.371 2.524", "O 1.066 0.639 -0.084", "Si 0.202 0.851 -1.459", "O -0.724 -0.400 -2.008", "O -0.195 2.414 -1.841", "O 1.509 0.618 -2.535", "O -1.800 -0.844 1.714", "O -1.497 1.200 -0.127", "O -3.313 -0.942 -1.384", "O -0.903 3.109 1.726", "O 3.586 -0.994 -1.914", "O -0.788 0.974 3.476", "O 0.365 -2.820 -1.265", "H 0.647 -2.203 0.295", "H 3.461 -0.826 -0.228", "H 0.819 0.598 2.941", "H -1.667 -0.505 -1.732", "H 0.424 2.822 -2.465", "H 1.270 0.545 -3.470", "H -2.512 -1.498 1.754", "H -0.966 -1.342 1.544", "H -1.691 0.442 0.474", "H -3.712 -0.229 -0.860", "H -1.286 1.951 0.485", "H -3.862 -0.996 -2.182", "H -0.841 2.456 2.461", "H 0.000 3.439 1.608", "H 2.820 -0.437 -2.210", "H 3.363 -1.898 -2.185", "H -1.316 0.285 3.006", "H -1.009 0.901 4.417", "H 1.193 -2.974 -1.744", "H -0.023 -2.009 -1.673"], "intermediate 1": ["O 0.410 -2.013 1.122", "Si 1.228 -0.594 0.964", "O 2.809 -0.830 0.674", "O 1.111 0.208 2.374", "O 0.564 0.284 -0.246", "Si -0.359 0.227 -1.626", "O -1.114 -1.200 -2.064", "O -0.810 1.698 -2.251", "O 0.993 -0.058 -2.651", "O -2.223 -1.304 1.495", "O -1.968 0.530 -0.480", "O -1.733 2.662 1.076", "O 3.529 -0.322 -1.842", "O 0.928 3.091 0.347", "O -1.454 0.776 3.115", "O 0.238 -3.436 -1.147", "H 0.404 -2.618 0.330", "H 3.145 -0.634 -0.245", "H 0.208 0.431 2.715", "H -2.028 -1.329 -1.772", "H -0.192 2.031 -2.917", "H 0.790 -0.322 -3.559", "H -2.910 -1.987 1.532", "H -1.357 -1.772 1.428", "H -2.138 -0.173 0.201", "H -1.670 2.137 1.904", "H -1.912 1.386 0.049", "H -0.808 2.942 0.889", "H 3.977 0.531 -1.943", "H 2.613 -0.184 -2.207", "H 1.527 3.187 1.103", "H 0.966 2.141 0.119", "H -1.905 0.001 2.706", "H -1.711 0.780 4.049", "H -0.230 -2.716 -1.630", "H 1.081 -3.549 -1.612"], "saddle 2": ["O -1.666 -3.017 0.546", "Si -0.458 -1.975 0.172", "O 0.852 -2.147 1.168", "O 0.021 -2.284 -1.344", "O -1.069 -0.470 0.330", "Si -1.374 0.475 1.703", "O -0.102 1.366 2.373", "O -2.963 0.600 2.216", "O -1.044 -0.817 2.835", "O 2.085 1.902 0.776", "O -2.281 0.052 -2.140", "O 2.090 -0.867 -2.329", "O -1.624 1.875 0.531", "O 0.194 2.541 -0.927", "O 3.011 -0.658 0.222", "O 0.158 1.007 -3.044", "H -1.506 -3.968 0.452", "H 0.631 -1.849 2.073", "H 0.785 -1.792 -1.745", "H 0.258 0.935 3.164", "H -3.520 1.200 1.700", "H -1.783 -1.421 2.985", "H 1.369 1.717 1.429", "H 2.478 1.020 0.585", "H -2.892 0.804 -2.131", "H -1.958 -0.022 -1.215", "H 2.689 -1.320 -2.942", "H 2.586 -0.761 -1.479", "H -0.694 2.199 -0.248", "H -1.880 2.700 0.970", "H 0.214 1.965 -1.761", "H 1.017 2.317 -0.390", "H 2.354 -1.254 0.653", "H 3.883 -0.960 0.516", "H -0.708 0.577 -2.846", "H 0.843 0.327 -2.859"], "intermediate 2": ["O 0.201 2.059 -1.614", "Si 0.915 0.656 -1.147", "O 2.080 1.058 -0.059", "O 1.666 0.000 -2.457", "O -0.145 -0.372 -0.496", "Si -1.409 -1.447 -1.120", "O -0.741 -2.676 -0.162", "O -2.552 -0.371 -0.457", "O -2.651 -2.579 -1.651", "O -0.658 2.195 2.200", "O -0.845 -1.163 -2.695", "O -2.036 2.184 0.013", "O -0.107 -0.274 2.207", "O 2.595 -0.848 1.761", "O 1.606 3.205 1.532", "O 1.915 -2.981 0.264", "H -0.611 2.290 -1.107", "H 2.369 0.365 0.594", "H 1.020 -0.539 -2.957", "H -1.219 -3.514 -0.241", "H -3.468 -0.669 -0.537", "H -3.284 -2.226 -2.292", "H -1.253 2.254 1.373", "H 0.220 2.671 1.960", "H -0.192 -0.398 1.225", "H -1.283 -1.697 -3.372", "H -2.830 2.732 -0.076", "H -2.313 1.236 -0.156", "H -0.416 1.181 2.283", "H 0.848 -0.435 2.358", "H 3.452 -0.953 2.199", "H 2.429 -1.687 1.250", "H 1.866 2.495 0.889", "H 1.541 4.020 1.010", "H 2.342 -2.917 -0.604", "H 0.947 -2.857 0.083"], "saddle 3": ["O 0.098 1.973 -1.765", "Si 0.862 0.644 -1.218", "O 2.037 1.104 -0.178", "O 1.564 -0.162 -2.455", "O -0.196 -0.333 -0.404", "Si -1.578 -1.455 -1.013", "O -0.783 -2.655 -0.138", "O -2.608 -0.387 -0.215", "O -2.913 -2.440 -1.505", "O -0.649 2.357 2.257", "O -1.023 -1.103 -2.558", "O -2.059 2.260 -0.137", "O -0.082 -0.200 2.011", "O 2.565 -0.766 1.683", "O 1.718 3.420 1.302", "O 1.916 -2.900 0.184", "H -0.706 2.231 -1.245", "H 2.365 0.443 0.489", "H 0.898 -0.682 -2.946", "H -1.259 -3.498 -0.104", "H -3.540 -0.645 -0.272", "H -2.692 -3.228 -2.022", "H -1.215 2.421 1.453", "H 0.192 2.805 1.999", "H -0.160 -0.285 0.768", "H -1.573 -1.458 -3.271", "H -2.836 2.797 -0.353", "H -2.358 1.313 -0.164", "H -0.267 0.773 2.209", "H 0.875 -0.359 2.191", "H 3.379 -0.873 2.198", "H 2.424 -1.613 1.178", "H 1.914 2.625 0.754", "H 2.447 3.474 1.938", "H 2.305 -2.796 -0.698", "H 0.941 -2.802 0.045"], "intermediate 3": ["O 0.050 1.907 -1.764", "Si 0.868 0.629 -1.186", "O 2.022 1.142 -0.156", "O 1.581 -0.205 -2.394", "O -0.170 -0.368 -0.344", "Si -1.574 -1.579 -0.955", "O -0.713 -2.714 -0.068", "O -2.592 -0.519 -0.148", "O -2.869 -2.595 -1.435", "O -0.705 2.451 2.224", "O -1.002 -1.187 -2.476", "O -2.121 2.158 -0.171", "O -0.029 -0.165 2.155", "O 2.681 -0.663 1.684", "O 1.721 3.455 1.328", "O 2.002 -2.860 0.279", "H -0.771 2.145 -1.257", "H 2.387 0.497 0.514", "H 0.930 -0.742 -2.884", "H -1.150 -3.575 0.001", "H -3.522 -0.790 -0.176", "H -2.637 -3.379 -1.952", "H -1.263 2.431 1.414", "H 0.127 2.895 1.937", "H -0.132 -0.307 0.704", "H -1.533 -1.533 -3.208", "H -2.912 2.666 -0.407", "H -2.395 1.205 -0.161", "H -0.238 0.800 2.292", "H 0.937 -0.261 2.294", "H 3.551 -0.730 2.104", "H 2.521 -1.525 1.211", "H 1.879 2.686 0.732", "H 1.657 4.221 0.739", "H 2.388 -2.798 -0.608", "H 1.026 -2.792 0.136"], "saddle 4": ["O 0.212 2.063 -1.582", "Si 0.969 0.720 -1.049", "O 2.150 1.166 -0.008", "O 1.656 -0.070 -2.307", "O -0.100 -0.280 -0.305", "Si -1.702 -1.650 -1.216", "O -0.828 -2.708 -0.287", "O -2.636 -0.542 -0.412", "O -2.942 -2.601 -1.818", "O -0.751 2.394 2.316", "O -0.915 -1.129 -2.575", "O -2.087 2.139 -0.141", "O -0.100 -0.259 2.300", "O 2.625 -0.778 1.769", "O 1.735 3.391 1.576", "O 1.901 -2.855 0.187", "H -0.648 2.251 -1.128", "H 2.456 0.480 0.649", "H 0.990 -0.598 -2.789", "H -1.223 -3.589 -0.198", "H -3.588 -0.724 -0.457", "H -2.704 -3.372 -2.353", "H -1.268 2.370 1.481", "H 0.100 2.827 2.069", "H -0.138 -0.301 0.704", "H -1.353 -1.353 -3.410", "H -2.874 2.656 -0.372", "H -2.344 1.190 -0.237", "H -0.291 0.706 2.429", "H 0.866 -0.363 2.416", "H 3.477 -0.928 2.205", "H 2.434 -1.595 1.235", "H 1.940 2.652 0.957", "H 1.711 4.185 1.021", "H 2.330 -2.738 -0.674", "H 0.938 -2.755 0.003"], "the products' complex": ["O -3.132 -0.517 -0.511", "Si -2.091 0.614 -1.028", "O -1.729 1.595 0.239", "O -2.748 1.444 -2.277", "O -0.717 0.002 -1.681", "Si 1.237 -0.736 1.589", "O -0.204 -1.107 2.246", "O 1.682 0.814 1.806", "O 1.156 -1.093 -0.020", "O -0.055 -3.433 -0.977", "O 2.313 -1.703 2.359", "O 3.077 -0.256 -1.611", "O 0.725 2.698 0.114", "O -1.931 0.786 2.828", "O 1.336 1.733 -2.358", "O -2.054 -2.580 0.765", "H -2.765 -1.307 -0.012", "H -0.876 2.103 0.198", "H -3.548 1.968 -2.124", "H -0.822 -0.371 2.536", "H 1.347 1.520 1.196", "H -0.088 -0.455 -1.069", "H 0.417 -4.226 -0.682", "H 0.489 -2.679 -0.659", "H 0.896 3.636 0.290", "H 3.239 -1.688 2.076", "H 3.847 0.098 -1.139", "H 1.940 -0.823 -0.591", "H 2.599 0.533 -1.961", "H 1.031 2.521 -0.810", "H -1.939 1.174 1.919", "H -1.598 1.489 3.406", "H 1.305 2.217 -3.197", "H 0.538 1.157 -2.340", "H -1.453 -3.004 0.109", "H -1.428 -2.125 1.372"]}, "run_times": ["search by a learned potential (OrbMol-v2) plus a model of solvation (36 atoms): 901 s on 32 vCPUs (AMD EPYC).", "convergence of saddles, with the descents to their ends, by B3LYP-D4 in C-PCM water, in PySCF, 6 runs (36 atoms): 803 to 1,280 s each on 16 vCPUs (AMD EPYC, Intel Xeon).", "relaxation of the lowest candidates by B3LYP-D4 in C-PCM water, in PySCF, 5 runs (36 atoms): 559 to 788 s each on 16 vCPUs (AMD EPYC, Intel Xeon).", "vibrations by B3LYP-D4 in C-PCM water, in PySCF, 9 runs (36 atoms): 1,175 to 1,912 s each on 32 vCPUs (AMD EPYC, Intel Xeon).", "def2-TZVPD single points in PySCF, in four functionals in SMD water, and in ωB97M-V also in C-PCM and a vacuum, 10 runs (36 atoms): 1,179 to 1,612 s each on 8 vCPUs (AMD EPYC, Intel Xeon).", "search by a learned potential (OrbMol-v2) plus a model of solvation, 2 runs (15 to 21 atoms): 152 to 900 s each on 16 vCPUs (AMD EPYC).", "relaxation of the lowest candidates by B3LYP-D4 in C-PCM water, in PySCF (15 atoms): 308 s on 8 vCPUs (Intel Xeon).", "vibrations by B3LYP-D4 in C-PCM water, in PySCF, 2 runs (15 to 21 atoms): 172 to 243 s each on 16 vCPUs (AMD EPYC).", "relaxation of the lowest candidates by B3LYP-D4 in C-PCM water, in PySCF, 3 runs (3 to 21 atoms): 17 to 242 s each on 4 vCPUs (AMD EPYC).", "search by a learned potential (OrbMol-v2) plus a model of solvation, 2 runs (3 to 9 atoms): 10 to 208 s each on 4 vCPUs (AMD EPYC).", "vibrations by B3LYP-D4 in C-PCM water, in PySCF, 2 runs (3 to 9 atoms): 7 to 62 s each on 4 vCPUs (AMD EPYC).", "def2-TZVPD single points in PySCF, in four functionals in SMD water, and in ωB97M-V also in C-PCM and a vacuum, 4 runs (3 to 21 atoms): 18 to 320 s each on 4 vCPUs (AMD EPYC, Intel Xeon)."]}